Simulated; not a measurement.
{"formula": "MnInCrS4", "space_group": "Imma", "property": "magnetocrystalline anisotropy and orbital moments", "method": {"name": "r²SCAN with spin–orbit coupling, in the projected form, by second variation, without the spins' canting", "program": "dft", "known_error": "On insulators with first-row d³ or high-spin d⁵ ions in our tests, it missed the measured anisotropy by up to 0.35 meV per magnetic atom. On eight of those in the DFT code, second variation missed by up to 0.13 meV, which was half of that crystal's measured value, and gave the wrong sign for one with a tiny anisotropy. r²SCAN has no unique form for spins that can tilt. On 60 random magnets with small cells, in the DFT code but with older PAW data and coarser k-meshes, the spin–orbit part in its multicollinear form, which we trust less, differed from the projected form's by a median of 21%, and had the other sign for 6."}, "notes": ["These values belong to the calculated collinear order, which may well not be the real one, and another order would have others.", "The anisotropy is for 0 K, and includes the dipolar energy. We haven't tested the orbital moments against measurements.", "An element's sites are numbered as they come in the structure.", "The remaining notes are on the crystal's structure and ground state.", "r²SCAN can choose the wrong magnetic order, or give one to a crystal that really has none."], "caution": "Some of these results are doubtful; see the notes after them.", "values": {"anisotropy_constant_MJ_per_m3": 0.028, "anisotropy_energy_meV_per_magnetic_atom": 0.012, "easy_axis": "a", "hard_axis": "c", "direction_is_clear_of_the_known_error": false, "orbital_moments_μB": {"spins along a": {"Mn": 0.005, "Cr": -0.018}, "spins along b": {"Mn": 0.005, "Cr": -0.018}}}, "structure": {"cell": {"a": 7.292, "b": 7.422, "c": 10.474}, "sites": [["Mn", "4e", 0, 0.25, 0.6264], ["In", "4a", 0, 0, 0], ["Cr", "4c", 0.25, 0.25, 0.25], ["S", "8h", 0, 0.0265, 0.2493], ["S", "8i", 0.2462, 0.25, 0.0189]], "relaxed_in": "r²SCAN", "starting_structure": "a calculated one from the Materials Project"}, "ground_state": {"method": "r²SCAN", "program": "dft", "energy_above_hull_meV_per_atom": 23, "magnetic_order": "antiferromagnetic"}, "notes_on_the_results": {"notes": ["In the calculated order, spins are parallel out to 3.65 Å, and opposed in 1/3 of the Cr–Mn pairs at 4.34 Å and in none of the Mn–Mn pairs at 4.47 Å. The real crystal's pattern can be another.", "Spin–orbit coupling is added to the collinear state by second variation. In r²SCAN the spin moments within atomic spheres are Mn ±4.17, Cr ±2.79, S1 ±0.04, S2 ±0.05 μB. The magnetic atoms are taken to be those of Mn and Cr. Without spin–orbit coupling, and on a rough k-mesh, the gap is about 1.5 eV.", "The easiest direction comes out as a. Spins along b cost 0.0123 meV per magnetic atom more, and along c, the hardest, 0.0865. The barrier between the first two is K = 0.0279 MJ/m³, to within about 0.0001 from the k-points and their smearing. K is less than semilocal functionals usually miss by in an insulator, so which direction is easier isn't settled.", "In meV per magnetic atom, the energy along b less that along a is made of +0.0039 from spin–orbit coupling in second variation and +0.0084 from the dipolar fields between the atoms (without a sample's shape). Half the change in each element's spin–orbit energy is Mn +0.0052, In +0.0000, Cr −0.0003, S −0.0010. That splits what two elements cause together equally between them, and would add up to the first part if second order were exact.", "Orbital moments are means over a site's atoms, projected on orthogonalised (Löwdin) atomic orbitals, in second variation, and positive where parallel to the atom's spin.", "The dipolar part is summed over the spin density of the run without spin–orbit coupling. It leaves out each atom's field on itself, taking an atom to be all the points that lie nearest to it. With touching spheres as the atoms, it would be +0.0095 meV per magnetic atom, in place of +0.0084.", "In its projected form, r²SCAN sees the spin density only along the direction that is being tested, so a tilt of the spins away from that direction has no exchange field. Symmetry lets the spins cant when they lie along some of these directions. The projected form leaves out the energy of that canting, which can exceed the whole anisotropy, and reverse its sign. Second variation in the multicollinear form, which includes canting but can also give an ion a false anisotropy, above all one of spin ½, would make the whole energy along b less that along a +0.0138 meV per magnetic atom, in place of +0.0123.", "The finest k-mesh has 192 points, with a smearing of 0.05 eV. The directions are compared by their free energies at that smearing. The PAW data and the cutoff, of 528 eV, are the defaults of the DFT code.", "The remaining notes are on the crystal's structure and ground state.", "Without a U, the gap in r²SCAN of a compound with moments on an open d shell can be several times too narrow."]}, "run_times": {"this_property": ["r²SCAN single point (28 atoms, 24 k-points, spin-polarised): 36 s on 8 vCPUs (Intel Xeon).", "NumPy and SciPy, dipolar sum over the spin density: 27 s on 8 vCPUs (Intel Xeon).", "r²SCAN single point with force-theorem magnetic anisotropy, continued from the converged state, 3 runs (28 atoms, 24 k-points, spin-polarised): from 1.7 min to 6.6 min (192-point k-mesh for the non-self-consistent bands) on 8 vCPUs (Intel Xeon), summing to 14 min.", "Together these used 2.0 vCPU-hours."]}}